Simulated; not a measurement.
{"formula": "HoRh", "space_group": "Pm-3m", "property": "surface energy and work function", "of": {"face": "(1 1 0)", "termination": "HoRh, with HoRh at 2.39 Å beneath it as cut"}, "method": {"name": "r²SCAN on a slab", "program": "our DFT code", "known_error": "In our r²SCAN tests, work functions were 0.2 eV too low on average and up to 0.7 (37 faces of 16 crystals), and five elements' mean surface energies within 21% of measurement; compounds' are untested."}, "notes": ["The surface stress is rough: in our test on one face of a metal, it went from 0.8 to 1.9 N/m with the mesh and the thickness.", "The cut breaks 24.7 Ho–Rh (2.93 Å), 12.4 Ho–Ho (3.38 Å) and 12.4 Rh–Rh (3.38 Å) bonds per nm², for the two new faces together.", "The slab is bare and stoichiometric. A learned potential (PET-OMat) chose its cut and starting positions, from which r²SCAN relaxed it. A reconstruction may have been missed, and no other thickness was tried.", "The remaining notes are on the crystal's structure and ground state.", "Ho is calculated as trivalent, with its 4f electrons held in the core, so their moment and levels are left out. Its PAW file is pslibrary's, regenerated with an added f projector that was set by agreement with VASP."], "structure": {"cell": {"a": 3.381}, "sites": [["Ho", "1a", 0, 0, 0], ["Rh", "1b", 0.5, 0.5, 0.5]], "relaxed_in": "r²SCAN", "starting_structure": "a measured one from the Crystallography Open Database", "slab": {"atoms": 14, "thickness_A": 16.7, "surface_cell": {"a": 3.38, "b": 4.78, "gamma": 90.0}}}, "values": {"surface_energy_J_per_m2": 1.47, "work_function_eV": 3.68, "tensile_surface_stress_averaged_over_directions_N_per_m": 2.5, "outer_atoms_move_out_from_slab_middle_A": {"Ho": 0.06, "Rh": -0.21}}, "ground_state": {"method": "r²SCAN", "program": "our DFT code", "energy_above_hull_meV_per_atom": 0, "magnetic_order_without_4f_moments": "none"}, "run_times": {"this_property": ["The learned potential PET-OMat, first guess at the structure, which DFT may not use (2 atoms): 9 s on 4 vCPUs (AMD EPYC).", "The learned potential PET-OMat, screening and relaxations of candidate slabs, 3 runs (at most 112 atoms): from 13 s (1 face) to 42 s (7 faces) on 16 vCPUs, summing to 73 s.", "Our DFT code, r²SCAN relaxation in a fixed cell, 6 runs (cell with vacuum): from 14 s (20 atoms, 64 k-points, 4 steps) to 63 s (32 atoms, 40 k-points, 6 steps) on 16 vCPUs (AMD EPYC), summing to 2.4 min.", "Our DFT code, r²SCAN single point, 5 runs (cell with vacuum): from 19 s (14 atoms, 192 k-points) to 61 s (32 atoms, 84 k-points) on 16 vCPUs (AMD EPYC), summing to 2.4 min.", "Our DFT code, r²SCAN single point, 6 runs: from 10 s (2 atoms, 5,120 k-points) to 1.7 min (4 atoms, 2,856 k-points) on 4 vCPUs (AMD EPYC), summing to 3.4 min.", "Together these used 1.8 vCPU-hours.", "These runs were for 6 cuts of its faces together."]}}